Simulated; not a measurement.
{"formula": "GeV4S8", "space_group": "F-43m", "property": "a calculation that gave no result", "of": {"calculation": "the electrons' response", "settings": {"functional": "hse06"}}, "method": {"name": "the electrons' response in HSE06, for the crystal as relaxed in r²SCAN", "program": "dft"}, "notes": ["The remaining notes are on the crystal's structure and ground state.", "r²SCAN can choose the wrong magnetic order, or give one to a crystal that really has none."], "caution": "The crystal's structure or ground state is in some doubt; see the notes after the results.", "structure": {"cell": {"a": 9.794}, "sites": [["Ge", "4a", 0, 0, 0], ["V", "16e", 0.3925, 0.3925, 0.3925], ["S", "16e", 0.134, 0.134, 0.134], ["S", "16e", 0.626, 0.626, 0.626]], "relaxed_in": "r²SCAN", "starting_structure": "a calculated one from the Materials Project"}, "ground_state": {"method": "r²SCAN", "program": "dft", "energy_above_hull_meV_per_atom": 4, "magnetic_order": "antiferromagnetic", "kind_of_order_is_decided_in_this_method": false}, "notes_on_the_results": {"notes": ["The electrons, or their response, did not reach self-consistency.", "The remaining notes are on the crystal's structure and ground state.", "The magnetic order is undecided, since the states that were compared may fill their orbitals differently.", "In its magnetic order, a distortion strains the crystal by up to 0.9% and shifts atoms by up to 0.03 Å, which is averaged out in the structure that is given.", "Calculated moments can open a gap as narrow as this crystal's in one that is really a metal, as r²SCAN's do in TaSe₂, though a real gap may also be wider."]}, "run_times": {"this_calculation": ["HSE06 single point (26 atoms, 36 k-points, spin-polarised): 11 min on 16 vCPUs (AMD EPYC).", "HSE06 DFPT permittivity and Born charges with their ground state, stopped by an error, 2 runs (26 atoms, 36 k-points, spin-polarised): 34 to 35 min each on 32 vCPUs (AMD EPYC).", "Together these used 40 vCPU-hours."]}}